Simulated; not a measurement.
{"property": "binding energies and charge levels of a defect pair", "host": "wurtzite AlN", "formula": "AlN", "space_group": "P6_3mc", "defect": "Si on a site of Al next to Si on a site of Al", "symbol": "Si_Al–Si_Al", "method": "The defects' values and the gaps are calculated by DFT, and not measured. The main ones are the hybrid HSE06's, with PBE0's and r²SCAN's beside them where those were obtained. The program is the DFT code, a plane-wave PAW code, at 420 eV, with one mean-value k-point in each supercell. In every functional the cell is held at r²SCAN's lattice, and the host's sites and the distances between them are r²SCAN's. At each charge r²SCAN relaxed many starts in the small cell (sites, bonds made or broken, spins and random moves), and the best of those in the main cell. HSE06 then relaxed the best few at the charges that might be stable, with further starts where a carrier might settle on one atom. PBE0, whose gap is wider, relaxed HSE06's lowest states again. Charged cells have Kumagai and Oba's correction (Phys. Rev. B 89, 195205), by our own code, with the static permittivity. Band edges are the perfect crystal's in the same functional, a hybrid's from a coarse mesh plus r²SCAN's change to a fine one, and they aren't shifted to the measured gap. As a check of the size, r²SCAN's lowest structures were relaxed again in the large cell. There is no spin–orbit coupling, dispersion term or vibrational energy. Each run's spin is collinear and fixed. Open shells with no net spin were tried only on dangling bonds in a covalent crystal, or where some moments had turned over by themselves. Holes on separate anions were mostly tried only with parallel spins, so their net spin is undecided.", "known_error": "Against 60 measured levels of pairs, most of them in Si and none a deep one in an oxide, this method's HSE06 missed by 0.09 eV on average and by at most 0.42, so close levels or spins may be in the wrong order, and 14 of the 60 came out metastable or at or beyond a band's edge. Against 18 measured binding energies HSE06 missed by 0.21 eV on average and by at most 0.74, nearly always binding too strongly. Other functionals' values weren't checked against measurements. Levels in wide-gap oxides and nitrides are probably less sure, since they move with the share of exact exchange. The large cell moved about 95% of r²SCAN's levels and bindings by 0.09 eV or less, though it tends to move a layered host's further. Searching 61 defects again, with three times the random moves, found a lower state in HSE06 for 5 of them, by 0.2 to 0.5 eV, and at 7 of 183 stable charges.", "definitions": "The two parts are nearest neighbours of their kinds of site, and an interstitial lies beside its partner or on an atom beside it. A binding energy is the separate parts' energy less the pair's, so it's positive where they attract. At a fixed charge the parts share it in the cheapest way that their counted states allow, which may leave a hole (h⁺) or an electron (e⁻) to the crystal. At a given Fermi level each has its own stable charge, and electrons come and go at that level. A neutral defect is the lowest of its neutral state and its charged ones with their carriers given to the crystal, at the band's edge or self-trapped. Each charge has the lowest sites, shape and spin that were found for it, so a level may join states on unlike sites. Levels are thermodynamic. Stable charges, structures and unlabelled values are HSE06's. A level at or just beyond an edge is of a localised state, and may lie inside the real gap, above all where HSE06's is too narrow. Another functional's values are for the same charges, from its own valence band, and may lie outside its own gap. They're left out where no such state was obtained in it, or its lowest isn't counted. A state isn't counted if a carrier has over 30% of its weight spread on the far half of the atoms, so shallow, hydrogen-like levels are missing, and such a donor or acceptor shows as charged across the gap. Nor is one in which the host breaks down at an extreme charge, by joining its anions with more holes than the parts bring or by further atoms leaving their sites, though most that have a milder charge's shape do count, as do most pairs with v_O at +2. Such states weren't searched in full. A state's energy is its cell's less the perfect cell's, with its electrons exchanged at the valence band's top and no reservoir for its atoms. Its nearest atoms are in Å from its middle. An atom's moment is the spin in its share of the cell, which can be a neighbour's dangling bond's. A small v is a vacancy.", "notes_with_values_in_HSE06_unless_they_name_another_method": [], "band_gap_eV": {"HSE06": 5.6, "PBE0": 6.32, "r2SCAN": 4.88}, "binding_energies": {"at_fixed_charge": [{"reaction": "Si_Al(+1) + Si_Al(+1) → Si_Al–Si_Al(+2)", "binding_eV": {"HSE06": -0.63, "PBE0": -0.63, "r2SCAN": -0.62, "r2SCAN_in_the_large_cell": -0.61}}, {"reaction": "Si_Al(-1) + Si_Al(+1) → Si_Al–Si_Al(0)", "binding_eV": {"HSE06": 0.81, "PBE0": 0.81, "r2SCAN": 0.8, "r2SCAN_in_the_large_cell": 0.78}}], "by_fermi_level_in_HSE06": [{"fermi_level": "the valence band's top", "reaction": "Si_Al(+1) + Si_Al(+1) → Si_Al–Si_Al(+2)", "binding_eV": {"HSE06": -0.63}}, {"fermi_level": "mid-gap", "reaction": "Si_Al(+1) + Si_Al(+1) → Si_Al–Si_Al(+2)", "binding_eV": {"HSE06": -0.63}}, {"fermi_level": "the conduction band's bottom", "reaction": "Si_Al(-1) + Si_Al(-1) → Si_Al–Si_Al(0) + 2 e⁻", "binding_eV": {"HSE06": 0.69}}], "between_neutral_defects_in_HSE06": {"binding_eV": {"HSE06": 0.93}, "with_their_carriers_in_the_crystal": ["Si_Al(+1)"]}, "further_apart_in_r2SCAN": {"charge": 2, "about": "Some pairings beyond nearest neighbours, on the nearest pair's kinds of site, each relaxed once at its spin, with no search. A negative energy means that it's bound more strongly.", "pairings": [{"sites_apart_Å": 4.37, "energy_above_the_nearest_pair_eV": {"r2SCAN": -0.26}}, {"sites_apart_Å": 4.37, "energy_above_the_nearest_pair_eV": {"r2SCAN": -0.25}}, {"sites_apart_Å": 4.37, "energy_above_the_nearest_pair_eV": {"r2SCAN": -0.24}}]}}, "stable_charges_in_HSE06": [2, 0], "charge_transition_levels": [{"transition": "(+2/0)", "above_valence_band_eV": {"HSE06": 4.82, "PBE0": 5.2, "r2SCAN": 4.24, "r2SCAN_in_the_large_cell": 4.25}, "below_conduction_band_in_HSE06_eV": 0.78}], "levels_of_metastable_charges_between": [{"transition": "(+2/+1)", "above_valence_band_eV": {"HSE06": 5.06, "r2SCAN": 4.41}, "below_conduction_band_in_HSE06_eV": 0.54}, {"transition": "(+1/0)", "above_valence_band_eV": {"HSE06": 4.58, "r2SCAN": 4.06}, "below_conduction_band_in_HSE06_eV": 1.02}], "levels_at_or_just_beyond_an_edge_in_HSE06": [{"transition": "(0/-2)", "above_valence_band_eV": {"HSE06": 5.68, "PBE0": 6.07, "r2SCAN": 5.13, "r2SCAN_in_the_large_cell": 5.11}, "below_conduction_band_in_HSE06_eV": -0.08, "below_conduction_band_in_PBE0_eV": 0.25}], "parts_alone": {"Si_Al": {"stable_charges_in_HSE06": [1, -1], "charge_transition_levels": [{"transition": "(+1/-1)", "above_valence_band_eV": {"HSE06": 5.54, "PBE0": 5.92, "r2SCAN": 4.95, "r2SCAN_in_the_large_cell": 4.95}, "below_conduction_band_in_HSE06_eV": 0.06}], "levels_of_metastable_charges_between": [{"transition": "(0/-1)", "above_valence_band_eV": {"HSE06": 5.4, "PBE0": 5.77, "r2SCAN": 4.88, "r2SCAN_in_the_large_cell": 4.88}, "below_conduction_band_in_HSE06_eV": 0.2}]}}, "states": [{"method": "HSE06", "charge": 2, "stable_for_fermi_levels_eV": [0.0, 4.82], "net_spin_μB": 0, "structure": "One Si lies on a 4-fold site of Al, with 4 N at 1.76 to 1.82 Å. One Si lies on a 4-fold site of Al, with 4 N at 1.76 to 1.83 Å. Those two atoms are 3.06 Å apart.", "energy_eV": {"HSE06": -200.524}, "of_which_Kumagai_Oba_correction_eV": 0.861, "nearest_atoms": ["Si 0.77 0.45 1.24", "Si -0.77 -0.45 -1.24", "N 0.67 0.39 -1.81", "N 0.76 2.12 0.69", "N -0.79 -2.13 -1.78", "N 2.22 -0.40 0.69", "N -2.24 0.38 -1.78", "N 0.74 0.43 3.01", "N -0.70 -0.40 0.59"]}, {"method": "HSE06", "charge": 1, "stable_for_fermi_levels_eV": null, "net_spin_μB": 1, "structure": "One Si lies on a 4-fold site of Al, with 4 N at 1.77 to 1.79 Å. One Si lies on a 4-fold site of Al, with 4 N at 1.80 to 1.88 Å. Those two atoms are 3.16 Å apart. Its largest moments, in μB, are 0.29 on Si.", "energy_eV": {"HSE06": -195.461}, "of_which_Kumagai_Oba_correction_eV": 0.24}, {"method": "HSE06", "charge": 0, "stable_for_fermi_levels_eV": [4.82, 5.6], "net_spin_μB": 0, "structure": "One Si lies 0.76 Å from a 4-fold site of Al, with 3 N at 1.78 to 1.79 Å and 2 Al at 2.41 Å. One Si lies on a 4-fold site of Al, with 4 N at 1.71 to 1.80 Å. Those two atoms are 3.69 Å apart.", "energy_eV": {"HSE06": -190.882}, "of_which_Kumagai_Oba_correction_eV": 0, "nearest_atoms": ["Si 1.11 0.64 1.34", "Si -1.11 -0.64 -1.34", "N -1.20 -0.69 0.37", "N 0.39 2.02 0.47", "N 1.95 -0.68 0.47", "N 0.35 0.20 -1.97", "N -1.08 -2.32 -1.95", "N 0.48 0.28 2.98", "N -2.56 0.22 -1.96", "Al 3.49 0.40 1.17", "Al 2.09 2.83 1.17"], "next_state_found": {"method": "HSE06", "higher_by_eV": {"HSE06": 0.05}, "net_spin_μB": 0, "structure": "One Si lies 0.41 Å from a 4-fold site of Al, with 4 N at 1.80 to 2.10 Å, 1 Si at 2.42 Å and 1 Al at 2.63 Å. One Si lies 0.40 Å from a 4-fold site of Al, with 4 N at 1.80 to 2.08 Å, 1 Si at 2.42 Å and 1 Al at 2.64 Å. Those two atoms are 2.42 Å apart."}}, {"method": "HSE06", "charge": -1, "stable_for_fermi_levels_eV": null, "net_spin_μB": 1, "structure": "One Si lies 0.32 Å from a 4-fold site of Al, with 3 N at 1.84 to 2.00 Å. One Si lies on a 4-fold site of Al, with 4 N at 1.64 to 1.82 Å. Those two atoms are 3.37 Å apart. Its largest moments, in μB, are 0.28 on Si.", "energy_eV": {"HSE06": -185.099}, "of_which_Kumagai_Oba_correction_eV": 0.169}, {"method": "HSE06", "charge": -2, "stable_for_fermi_levels_eV": null, "net_spin_μB": 0, "structure": "One Si lies 0.51 Å from a 4-fold site of Al, with 2 N at 1.86 to 1.93 Å, 1 Si at 2.45 Å and 1 Al at 2.63 Å. One Si lies on a 4-fold site of Al, with 4 N at 1.73 to 2.03 Å and 1 Si at 2.45 Å. Those two atoms are 2.45 Å apart.", "energy_eV": {"HSE06": -179.515}, "of_which_Kumagai_Oba_correction_eV": 0.714}, {"method": "HSE06", "charge": -3, "stable_for_fermi_levels_eV": null, "net_spin_μB": 1, "structure": "One Si lies 0.69 Å from a 4-fold site of Al, with 1 N at 1.87 Å, 1 Si at 2.38 Å and 3 Al at 2.46 to 2.61 Å. One Si lies 0.82 Å from a 4-fold site of Al, with 3 N at 1.69 to 1.82 Å, 1 Si at 2.38 Å and 1 Al at 2.63 Å. Those two atoms are 2.38 Å apart. Of the host's other atoms, these have drawn together: Al–N from 3.08 to 2.02 Å. Its largest moments, in μB, are 0.43 on Si and 0.12 on N.", "energy_eV": {"HSE06": -173.197}, "of_which_Kumagai_Oba_correction_eV": 1.565}], "search": {"charges_tried": [-4, -3, -2, -1, 0, 1, 2, 3, 4], "r2SCAN_relaxations_in_the_small_cell": 399, "r2SCAN_relaxations_in_the_main_cell": 59, "HSE06_relaxations": 26}, "host_crystal": {"lattice": "relaxed in r²SCAN", "primitive_cell_Å": ["3.1066 0.0000 0.0000", "-1.5533 2.6904 0.0000", "0.0000 0.0000 4.9785"], "atoms_Å": ["Al 0.0000 1.7936 0.0010", "Al 1.5533 0.8968 2.4902", "N 0.0000 1.7936 1.9008", "N 1.5533 0.8968 4.3900"], "static_permittivity_in_r2SCAN_xx_yy_zz": [7.7, 7.7, 9.1], "supercells": {"small": {"atoms": 72, "nearest_image_Å": 9.6}, "main": {"atoms": 160, "nearest_image_Å": 12.4, "matrix": [[-4, 0, 0], [1, -2, 2], [2, 5, 0]], "k_point": [0.188, 0.145, 0.25]}, "large": {"atoms": 320, "nearest_image_Å": 15.9}}}, "run_times": ["search of many r²SCAN relaxations, four at a time, in the small cell, 11 runs (72 atoms): 219 to 633 s each on 16 vCPUs (AMD EPYC).", "r²SCAN relaxation, in the main cell, 63 runs: 26 to 151 s each on 8 vCPUs (AMD EPYC, Intel Xeon).", "HSE06 band edges, in the primitive cell (4 atoms): 8 s on 32 vCPUs (AMD EPYC).", "r²SCAN band edges, in the primitive cell, 2 runs (4 atoms): 6 to 10 s each on 32 vCPUs (AMD EPYC).", "HSE06 relaxation, in the main cell, 27 runs: 5 to 11 s each on one H100.", "r²SCAN relaxation, in the large cell: 29 s on 32 vCPUs (AMD EPYC).", "r²SCAN relaxation, in the large cell, 3 runs: 4 to 8 s each on one H100.", "PBE0 relaxation, in the main cell, 4 runs: 4 to 5 s each on one H100.", "PBE0 band edges, in the primitive cell (4 atoms): 9 s on 32 vCPUs (AMD EPYC)."]}